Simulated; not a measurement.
{"formula": "CaB2S3O13", "space_group": "P2_1/m", "property": "refractive index and optical absorption", "method": {"name": "r²SCAN by independent particles, moved to HSE06's gap, without excitons, local fields, phonons or spin–orbit coupling", "program": "dft", "known_error": "In our tests on 54 crystals with direct gaps over 1.2 eV, it missed the refractive index measured below the gap by 3% on average, while Abbe numbers were about a quarter too high, and absorption near the edge was often only half the measured."}, "notes": ["The onsets share the error of HSE06's gap. In our tests on 19 crystals other than halides to which it gave over 6 eV, HSE06 missed the measured gap, mostly an edge of absorption, by 0.65 eV on average, and was usually too narrow.", "The remaining notes are on the crystal's structure and ground state.", "The gap in r²SCAN is typically 20 to 30% too narrow, by our tests."], "values": {"refractive_index_at_long_wavelengths": 1.61, "electronic_permittivity": 2.6, "refractive_index_at_589_nm": 1.62, "birefringence_at_long_wavelengths": 0.01, "birefringence_at_589_nm": 0.01, "abbe_number": 89, "onset_of_direct_absorption_at_1_per_μm_eV": 9.05, "onset_above_band_gap_eV": 0.47, "onset_of_direct_absorption_at_10_per_μm_eV": 9.29, "direct_absorption_at_589_nm_per_μm": 0, "efficiency_of_an_ideal_solar_cell_0.5_μm_thick_by_direct_absorption_percent": 0.0}, "structure": {"cell": {"a": 4.422, "b": 11.811, "c": 8.576, "beta": 106.45}, "sites": [["Ca", "2e", 0.2092, 0.25, 0.0853], ["B", "4f", 0.1314, 0.1449, 0.6682], ["S", "2e", 0.7895, 0.25, 0.399], ["S", "4f", 0.2931, 0.556, 0.1908], ["O", "2e", 0.1374, 0.25, 0.7479], ["O", "2e", 0.46, 0.25, 0.3888], ["O", "2e", 0.8328, 0.25, 0.2377], ["O", "4f", -0.0042, 0.0526, 0.7457], ["O", "4f", 0.0461, 0.6475, 0.5075], ["O", "4f", 0.2428, 0.6335, 0.0559], ["O", "4f", 0.3585, 0.0587, 0.1558], ["O", "4f", 0.4485, 0.1011, 0.6648]], "relaxed_in": "r²SCAN", "starting_structure": "a guess, made by putting other elements into another crystal's structure, and relaxing or resizing it with learned potentials"}, "ground_state": {"method": "r²SCAN", "program": "dft", "energy_above_hull_meV_per_atom": 0, "magnetic_order": "none"}, "notes_on_the_results": {"notes": ["Every transition is moved up by 1.28 eV, which makes the least direct gap 8.62 eV, as in HSE06. The band gap in HSE06 is 8.58 eV, and without phonons nothing is absorbed between the two.", "The transition across r²SCAN's least direct gap, at Γ, is forbidden or nearly so: its Kane energy 2|p|²/m is under 0.01 eV. The first transition at that point whose mean Kane energy is 1 eV or more lies 1.05 eV higher.", "Direct absorption that is under 1 per μm, but can still matter in a thick piece, begins at the least direct gap of 8.62 eV.", "Some polarisation reaches 1 per μm at 9.03 eV, and at 9.14 eV all of them do, a spread of 0.11 eV. The first polarisation lies along b and the last at 45° from c, 90° apart.", "Up to 16 eV, the mean ε₂, smoothed, has a peak of 4.0 at 11.8 eV."]}, "run_times": {"this_property": ["HSE06 single point with band energies (38 atoms, 20 k-points, bands at 6 k-points): 57 s on 16 vCPUs (AMD EPYC).", "r²SCAN single point with independent-particle optics, 2 runs (38 atoms, 48 k-points): 27 s (1 k-point for the optics, 86 empty bands) and 6.4 min (122 empty bands) on 16 vCPUs (AMD EPYC).", "Together these used 2.1 vCPU-hours."]}}